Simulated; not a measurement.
{"formula": "Ni3PtSi4", "space_group": "Pm", "property": "electric field gradients and quadrupole couplings", "method": {"name": "r²SCAN", "program": "our DFT code", "known_error": "These runs use's own PAW data, which differ from the ground state's."}, "notes": ["The gradients are for atoms at rest. Vzz is the tensor's principal value of largest size. A coupling is the size of eQVzz/h, for the isotope's tabulated quadrupole moment Q (Stone, IAEA, INDC(NDS)-0833, 2021). A site's number counts its element's sites in the structure's order.", "Spin–orbit coupling is left out, which can move the gradients at and beside Pt. In our tests it moved some heavy elements' by next to nothing, and Bi's in Bi₂Se₃ by over half.", "We haven't compared a gradient at Pt with measurement, so the known error doesn't cover it."], "structure": {"cell": {"a": 5.222, "b": 3.413, "c": 5.712, "beta": 90.22}, "sites": [["Ni", "1a", 0, 0, 0], ["Ni", "1a", 0.4937, 0, 0.8878], ["Ni", "1b", 0.5074, 0.5, 0.5102], ["Pt", "1b", 0.007, 0.5, 0.3851], ["Si", "1a", 0.3389, 0, 0.2704], ["Si", "1a", 0.8146, 0, 0.6292], ["Si", "1b", 0.1911, 0.5, 0.7905], ["Si", "1b", 0.6756, 0.5, 0.1011]], "relaxed_in": "r²SCAN", "starting_structure": "a guess, made by putting other elements into another crystal's structure, and relaxing or resizing it with learned potentials"}, "values": {"sites": {"Ni1": {"Vzz_1e21_V_per_m2": 1.46, "asymmetry": 0.73, "isotope": "61Ni", "quadrupole_coupling_size_MHz": 5.7, "highest_NQR_line_MHz": 3.09}, "Ni2": {"Vzz_1e21_V_per_m2": -2.0, "asymmetry": 0.44, "isotope": "61Ni", "quadrupole_coupling_size_MHz": 7.85, "highest_NQR_line_MHz": 4.05}, "Ni3": {"Vzz_1e21_V_per_m2": -1.53, "asymmetry": 0.62, "isotope": "61Ni", "quadrupole_coupling_size_MHz": 6.01, "highest_NQR_line_MHz": 3.19}, "Pt": {"Vzz_1e21_V_per_m2": 9.65, "asymmetry": 0.11, "Vzz_axis": "along b"}, "Si1": {"Vzz_1e21_V_per_m2": -1.53, "asymmetry": 0.32}, "Si2": {"Vzz_1e21_V_per_m2": -2.43, "asymmetry": 0.09}, "Si3": {"Vzz_1e21_V_per_m2": 3.1, "asymmetry": 0.45}, "Si4": {"Vzz_1e21_V_per_m2": 3.31, "asymmetry": 0.57}}}, "ground_state": {"method": "r²SCAN", "program": "our DFT code", "energy_above_hull_meV_per_atom": 8, "magnetic_order": "none"}, "notes_on_the_results": {"notes": ["By Löwdin's projections in our DFT code, Pt's d orbitals hold 8.93 electrons, and dxy + dx²−y² − (dxz + dyz)/2 − dz² is −0.06, with z along the axis of Vzz. These counts move charge from anions to cations, so they compare only between sites with like neighbours, and to about 0.03 electron. A positive imbalance makes Vzz more positive, but uneven p orbitals, which aren't counted, often outweigh it.", "The gradient at Pt is what is left of large parts that cancel.", "The gradient at Ni1, Ni2 and Ni3 is less sure than the known error says. In our repeats of gradients over 0.3 × 10²¹ V/m² that passed our other checks, our DFT code's and VASP's sizes differed by over a quarter at 17 of 48 sites of Ni, against 4% of the sites of most other elements.", "At Ni1, Ni2, Ni3, Si1, Si2, Si3 and Si4, a coarser mesh of k-points may change the gradient by up to a quarter, or by 0.04 × 10²¹ V/m² where it is small."]}, "run_times": {"this_property": ["Our DFT code, r²SCAN single point with electric field gradients (8 atoms, 3,740 k-points): 2.5 min on 4 vCPUs (Intel Xeon).", "Our DFT code, r²SCAN single point with electric field gradients on a coarser k-mesh as a check (8 atoms, 1,848 k-points): 66 s on 4 vCPUs (Intel Xeon).", "Our DFT code, r²SCAN single point (8 atoms, 840 k-points): 18 s on 16 vCPUs (AMD EPYC).", "Together these used 19 vCPU-minutes."]}}